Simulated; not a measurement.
{"formula": "LiGaS2", "space_group": "Pna2_1", "property": "an insulator's gap by self-consistent GW, with excitons in the screening", "method": {"name": "QSGW with the vertex, starting from the crystal as relaxed in r²SCAN", "program": "VASP 6.6.1; our DFT code", "as_run": ["QSGW with the vertex, by VASP on top of our DFT code's G₀W₀, on the structure that r²SCAN relaxed in our DFT code, without spin–orbit coupling or phonons. Starting from HSE06, the levels and orbitals are iterated in both G and the screening, first plainly and then with the attraction between electrons and holes in the screening."], "by_quantity": ["band gap, least direct gap: QSGW with the vertex"], "in_general": "Quasiparticle self-consistent GW, with a vertex that adds the attraction between electrons and holes to its screening, and so removes most of plain QSGW's excess. A like method missed measured gaps by 0.3 eV on average over 101 crystals (Großmann and colleagues, 2025). Spin–orbit coupling and phonons, which both narrow gaps, are left out. Our DFT code calculates the first step and VASP the further cycles. Our own scripts extrapolate the first step in plane waves and k-points, add the cycles' change, corrected for their coarse mesh, and interpolate onto denser bands.", "caveats": ["The vertex's step is from 4 k-points, with 52 filled bands and 48 empty ones. The numerical error is about ±0.32 eV, its largest part from the vertex's bands and cycles."]}, "notes": ["QSGW with the vertex, by VASP on top of our DFT code's G₀W₀, on the structure that r²SCAN relaxed in our DFT code, without spin–orbit coupling or phonons. Starting from HSE06, the levels and orbitals are iterated in both G and the screening, first plainly and then with the attraction between electrons and holes in the screening.", "The attraction between electrons and holes makes the electrons screen more strongly, and that is what narrows the gap."], "structure": {"cell": {"a": 6.532, "b": 7.87, "c": 6.244}, "sites": [["Li", "4a", 0.0854, 0.1224, 0], ["Ga", "4a", 0.0734, 0.626, 0.0037], ["S", "4a", 0.0663, 0.6163, 0.3699], ["S", "4a", 0.0944, 0.1363, 0.3892]], "relaxed_in": "r²SCAN", "starting_structure": "a measured one from the Crystallography Open Database"}, "values": {"band_gap_by_QSGW_with_the_vertex_in_eV": 5.07, "least_direct_gap_by_QSGW_with_the_vertex_in_eV": 5.07}, "notes_on_the_results": {"notes": ["Band gap by QSGW with the vertex: 5.07 eV, direct, at Γ.", "Between the two edge states HSE06 gives a gap of 4.25 eV, one step of GW from it gives 5.11, QSGW gives 5.51 and QSGW with the vertex gives 5.07."], "on_the_method": {"uncertainty_of_the_calculation": {"band gap": "0.32 eV"}}}, "run_times": {"this_calculation": ["Our DFT code, G₀W₀@HSE06 quasiparticle energies with their ground state (16 atoms, 8 k-points, 785 bands, 100 eV screening cutoff): 67 s on 4 vCPUs (AMD EPYC).", "Our DFT code, G₀W₀@HSE06 quasiparticle energies with their ground state (16 atoms, 16 k-points, 785 bands, 100 eV screening cutoff): 1.9 min on 16 vCPUs (Intel Xeon).", "Our DFT code, G₀W₀@r²SCAN quasiparticle energies with their ground state, 3 runs (16 atoms, 2 k-points): from 7 s (785 bands, 100 eV screening cutoff) to 33 s (1,617 bands, 165 eV screening cutoff) on 4 vCPUs (AMD EPYC), summing to 58 s.", "Our DFT code, G₀W₀@r²SCAN quasiparticle energies with their ground state (16 atoms, 2 k-points, 3,128 bands, 260 eV screening cutoff): 47 s on 16 vCPUs (AMD EPYC).", "Our DFT code, r²SCAN single point with band energies (16 atoms, 36 k-points, bands at 2 k-points): 7 s on 4 vCPUs (AMD EPYC)."]}}